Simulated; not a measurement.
{"formula": "Mn2Ni5Zn2", "space_group": "C2/m", "property": "altermagnetism and spin splitting", "method": {"name": "r²SCAN", "program": "dft", "known_error": "Its classing of a given order agreed with a second analysis for all 137 antiferromagnets in our tests, so it is as sure as the calculated order and structure."}, "notes": ["These values belong to the calculated collinear order, which may well not be the real one, and another order would have others.", "The remaining notes are on the crystal's structure and ground state.", "r²SCAN can give a metal moments that are too large, or that the real one lacks, and can choose the wrong order."], "structure": {"cell": {"a": 12.153, "b": 2.913, "c": 6.432, "beta": 111.24}, "sites": [["Mn", "4i", 0.4393, 0, 0.6589], ["Ni", "2a", 0, 0, 0], ["Ni", "4i", 0.1094, 0, 0.6761], ["Ni", "4i", 0.2248, 0, 0.3376], ["Zn", "4i", 0.3348, 0, 0.9906]], "relaxed_in": "r²SCAN", "starting_structure": "a calculated one from the Alexandria database"}, "values": {"is_altermagnet": false, "largest_spin_moment_within_a_sphere_μB": 3.61}, "ground_state": {"method": "r²SCAN", "program": "dft", "energy_above_hull_meV_per_atom": 89, "magnetic_order": "antiferromagnetic"}, "notes_on_the_results": {"notes": ["In the calculated order, spins are opposed in all of the Ni3–Ni3 pairs at 2.44 Å and in none of the Mn–Ni3 pairs at 2.48 Å. An element's sites are numbered as they come in the structure. The real crystal's pattern can be another.", "It isn't an altermagnet, since a translation takes one spin's atoms to the other's, which makes the two spins' bands the same at every k-point. None of the orders that were searched is one."]}}